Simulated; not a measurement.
{"fragment": "ScCl3", "formula": "ScCl3", "covered_by": "CH3*, 10 in the cell, or 8.6 a nm²", "face": "Al₃Sc(111)", "about": "Part of a network of reactions for the thermal atomic layer deposition of Al3Sc on itself. The slab was cut from the crystal at rev-vdW-DF2's lattice (a = 4.094 Å), and is 7.3 Å thick, with its lowest 50% of atoms held and Al and Sc outermost. In rev-vdW-DF2 it had the lowest surface energy of 9 endings of 5 low-index faces that aren't polar, each in its smallest cell, at chemical potentials midway between those of the film's equilibria with its two neighbouring solids. In rev-vdW-DF2's tests of this slab with Cl, CO and an adatom, a finer k-mesh than the energies' moved an energy of adsorption by up to 0.03 eV (2.3%), a wider cell (where the site was the same) by 0.04 eV (2.8%), and more held layers by 0.11 eV (7.6%), where the percentages are of those energies' mean size.", "method": "Plane-wave PAW DFT in our DFT code. rev-vdW-DF2 made the structures and vibrations, from starts that learned potentials proposed, and r²SCAN+rVV10, optB88-vdW and RPBE are single points on those structures. optB88-vdW is close kin to rev-vdW-DF2, so their agreement shows little. RPBE has no dispersion, so it binds large fragments too weakly, to the slab and to each other. A star marks what is adsorbed. Energies are electronic, with no zero-point energy unless they say so. PET-MAD ran with D3 dispersion. The slab is Al48Sc16, with its lowest 32 atoms held, in a cell of 1.16 nm² by 25 Å, with a dipole correction. Its k-mesh is 2×2 shifted for structures and 3×3 shifted for energies, which are extrapolated from a Gaussian smearing of 0.2 eV. Each energy had a search for lower electronic states. rev-vdW-DF2's also tested for a magnet, and the other methods have spin only where it found one. In a bond or a structure the slab's atoms are marked (s) and the layer's (l), and z is from the slab's highest atom under the layer alone. Atoms count as bonded within 1.22 times the sum of their covalent radii plus 0.1 Å, and hollows of different stacking aren't told apart. Wavenumbers are with the slab held still, so by the reduced mass the stretch of a bond to one of its atoms is too low, by up to about half where that atom is much the lighter. The layer is held still too, so the stretch of a heavy atom's bond to one of its light atoms can be several times too low. The layer's copies are spectators, and whatever the equation names is added to them. Every structure has that same count, which stay whole on the slab but are arranged anew, and its energy is taken against the layer alone, as its own search arranged it, which needn't be the lowest way. What is added can squeeze the spectators into the rest of a small cell, which can cost more than on a wide face at this coverage. Only a metal atom that is added, bare or in a complex, may bond to spectators, and not if one of its ligands is their like. Any other bond to one counts as another species, and so as another step. Whether such a layer would form, or last at a process's temperature, isn't tested here.", "the_layer_alone_in_rev-vdW-DF2": {"copies_by_their_bonds": {"C to 1 Al and 1 Sc": 10}}, "known_errors": ["Against 9 binding energies of H, O and small molecules on Ru, Rh and Ir, derived from measurements, the mean absolute error was 0.33 eV (29% of the mean size) in rev-vdW-DF2, 0.49 (43%) in r²SCAN+rVV10, 0.33 (29%) in optB88-vdW and 0.29 (25%) in RPBE. In rev-vdW-DF2, all of them were too strong. RPBE's error is mostly that of NH₃ and two alkanes, which it binds too weakly or not at all. In rev-vdW-DF2, 7 differences between them of over 0.2 eV (0.61 on average) were 25% off, and 100% had the right sign. So rev-vdW-DF2 missed our pass mark (0.2 eV and 25%, with differences under 50% off and 85% right in sign). Trends between faces are barely tested. No measured case had a halogen, a precursor or a large ligand, or was on Mo or a compound.", "In all 26 whole reactions that were checked against tabulated enthalpies (of metal halides, carbonyls and RuO₄), all four methods put the way from the gaseous precursor to the film too far uphill, by a mean 1.6 to 1.9 eV a molecule (47% to 57% of the mean size). Their spread doesn't show this error, and how it's shared among the steps is unknown.", "That check is of clean faces. Among spectators only two values were checked, water's binding among O on Ru and CO's barrier to burning among O on Rh (with 0.44 of a layer, against the measured 0.5), and the mean absolute error was 0.18 eV (20% of the mean size) in rev-vdW-DF2, 0.33 (37%) in r²SCAN+rVV10, 0.18 (21%) in optB88-vdW and 0.27 (30%) in RPBE. These are too few for a pass.", "A lower arrangement may exist. A fragment that is no step's reactant has seldom had such a start.", "Of 161 random states and tops on covered faces, a search twice as long from another seed found one lower by over 0.1 eV for 29 (18%), by 1.12 eV at most, and only a higher one for 25. It found one for 1 of the 2 that had none.", "In 14 random cases with no spin in the narrower cells, VASP's r²SCAN+rVV10 gave the saddles' heights over their two ends within 0.008 eV of this program's on average (1.0% of their mean size), and 0.04 eV at worst."], "search": "The learned potential PET-MAD relaxed 56 starts, and then 32 changes to the lowest. The starts brought the free molecule down onto the layer or into a hole in it, or took its poses from the clean face, so a lower form may lie behind a barrier. Some were set aside, as a spectator rose out of contact with the slab (1 start). Another learned potential relaxed the lowest again. DFT relaxed 4 of the proposed structures.", "reaction": "ScCl3(g) → ScCl3*", "its_energy_eV": {"covered": {"rev-vdW-DF2": -1.41, "r²SCAN+rVV10": -1.42, "optB88-vdW": -1.67, "RPBE": -0.82, "range": "0.85 eV, 64% of their mean size (0.26 eV without RPBE)", "signs": "agree"}, "clean": {"rev-vdW-DF2": -2.97, "r²SCAN+rVV10": -3.12, "optB88-vdW": -3.06, "RPBE": -1.82}}, "rise_from_the_clean_face_eV": {"rev-vdW-DF2": 1.56, "r²SCAN+rVV10": 1.69, "optB88-vdW": 1.39, "RPBE": 0.99, "range": "0.70 eV, 50% of their mean size (0.30 eV without RPBE)", "signs": "agree"}, "in_rev-vdW-DF2": {"bonded": "it lies clear of the slab; Sc to a spectator's C", "bonded_on_the_clean_face": "Sc to 3 Al; Cl to 1 Sc (×3)", "bonds_to_the_slab_Å": "none, and the nearest contact is 4.63 Å", "own_bonds_Å": {"Sc1–Cl2": 2.35, "Sc1–Cl3": 2.35, "Sc1–Cl4": 2.35}, "bader_charge_e": -0.23, "bader_charges_e": {"Sc1": 1.85, "Cl2": -0.69, "Cl3": -0.69, "Cl4": -0.69}, "work_function_eV": {"the_layer_alone": 3.47, "with_it": 5.37}, "wavenumbers_cm-1": "25 26 30 72 73 73 102 103 240 302 400 402", "to_the_nearest_spectators_Å": ["Sc1–C(l) 2.23", "Cl2–H(l) 3.14", "Cl3–H(l) 3.16"], "structure_Å": "Sc1 0.00 0.00 4.51; Cl2 -2.33 0.06 4.77; Cl3 1.11 -2.05 4.80; Cl4 1.21 1.99 4.82; C(l) 0.02 0.01 2.28; H(l) -3.76 1.13 2.19; H(l) 0.95 -3.82 2.18"}, "notes": ["ScCl3* is bound differently on the clean face (Sc to 3 Al; Cl to 1 Sc (×3)), so the two faces' values are of unlike states."], "run_times": ["a search for a fragment's layers with the learned potential PET-MAD (128 atoms): 4,426 s on 16 vCPUs (AMD EPYC).", "anneals by molecular dynamics, and relaxations with a learned potential, and not DFT (104 atoms): 67 s on one shared H100.", "relaxations with a learned potential, and not DFT, 2 runs (104 to 108 atoms): 1 to 2 s each on one shared H100.", "rev-vdW-DF2 relaxation of a slab in our DFT code, 9 runs (104 to 108 atoms): 49 to 151 s each on 16 vCPUs (AMD EPYC, Intel Xeon).", "rev-vdW-DF2 single point on a slab in our DFT code, with a search for lower electronic states, 3 runs (104 to 108 atoms): 62 to 230 s each on 16 vCPUs (AMD EPYC, Intel Xeon).", "a search for a fragment's poses with the learned potential PET-MAD (68 atoms): 501 s on 16 vCPUs (AMD EPYC).", "a search for a fragment's poses among spectators with the learned potential PET-MAD (108 atoms): 513 s on 16 vCPUs (AMD EPYC).", "r²SCAN+rVV10 single point on a slab in our DFT code, with a search for lower electronic states, 2 runs (104 to 108 atoms): 99 to 175 s each on 16 vCPUs (AMD EPYC, Intel Xeon).", "optB88-vdW single point on a slab in our DFT code, with a search for lower electronic states, 2 runs (104 to 108 atoms): 35 to 50 s each on 16 vCPUs (AMD EPYC, Intel Xeon).", "RPBE single point on a slab in our DFT code, with a search for lower electronic states, 2 runs (104 to 108 atoms): 38 to 45 s each on 16 vCPUs (AMD EPYC, Intel Xeon).", "rev-vdW-DF2 force constants of an adsorbate by finite differences in our DFT code (108 atoms): 281 s on 16 vCPUs (AMD EPYC)."]}